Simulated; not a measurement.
{"formula": "Ca3YSe4", "space_group": "Cmmm", "property": "optical response and colour of a metal", "method": {"name": "r²SCAN+rVV10", "program": "dft", "known_error": "In our tests on 21 metals, its reflectance near 633 nm missed the measured one by 4 percentage points in the median, but by 19 to 28 in copper, TiN and AuAl₂, and in an earlier test by 38 in VN."}, "notes": ["The spectrum is that of independent particles, without local fields or spin–orbit coupling. The free electrons' damping isn't calculated, but taken as 0.1 eV. The transitions between bands are smeared by 0.1 eV, and their lifetimes, which would smooth peaks and dips, are left out.", "A reflectance is a flat surface's at normal incidence, and the colour is that of its mirror reflection in daylight. They and ε are means over polarisations. The film is free-standing and has that mean ε, and the sunlight is AM1.5G. The sphere is far smaller than the wavelength, and a value for a range is a mean over photon energy. The dip is the lowest clear local minimum from 390 to 750 nm, and its place is only rough.", "The lowest plasmon is taken as the first energy at which ε₁ rises through zero with an ε₂ under 2, or under 5 if that zero is sharp. The strongest peak of energy loss can lie far higher."], "values": {"unscreened_plasma_energy_of_free_electrons_eV": 3.39, "least_unscreened_plasma_energy_over_polarisations_eV": 3.21, "polarisation_of_plasmon_and_onset": "along c", "lowest_plasmon_eV": 1.51, "interband_onset_eV": 3.67, "width_of_clear_window_above_plasmon_eV": 2.16, "reflectance_percent": {"450 nm": 14, "550 nm": 10, "633 nm": 7, "650 nm": 6}, "permittivity_at_633_nm": {"ε1": 2.8, "ε2": 0.62}, "dip_in_reflectance": {"wavelength_nm": 740, "reflectance_percent": 3}, "interband_ε2": {"0.5 eV": 0.08, "0.75 eV": 0.05, "1 eV": 1.7, "1.25 eV": 0.91, "1.5 eV": 0.58, "2 eV": 0.49, "3 eV": 0.3, "5 eV": 5.5}, "colour_CIELAB": {"L*": 37, "a*": -2, "b*": -12, "C*": 13}, "sunlight_absorbed_by_an_opaque_piece_percent": 69, "daylight_through_a_10_nm_film_percent": 93, "width_of_hyperbolic_range_eV": 0.0, "absorption_of_a_small_sphere_in_water_um2_per_um3": {"400 to 700 nm": 2.2, "700 to 1350 nm": 24}, "mean_interband_ε2_from_800_to_2500_nm": 0.67}, "structure": {"cell": {"a": 8.283, "b": 11.691, "c": 4.126}, "sites": [["Ca", "2a", 0, 0, 0], ["Ca", "4f", 0.25, 0.25, 0.5], ["Y", "2b", 0.5, 0, 0], ["Se", "4h", 0.2536, 0, 0.5], ["Se", "4i", 0, 0.2527, 0]], "relaxed_in": "r²SCAN+rVV10", "starting_structure": "a calculated one from the Alexandria database"}, "ground_state": {"method": "r²SCAN+rVV10", "program": "dft", "energy_above_hull_meV_per_atom": 13, "magnetic_order": "none"}, "notes_on_the_results": {"notes": ["The free electrons' plasma energy is 3.39 eV (3.3 along a, 3.2 along b and 3.6 along c). The plasmon is given for light polarised along c, where the crystal conducts best. With the transitions between bands, the lowest plasmon lies at 1.51 eV, where that polarisation's ε₁ rises through zero and ε₂, with the free electrons' part, is 0.48. By axis, the lowest plasmons are: 1.39 eV along a, 1.45 eV along b and 1.51 eV along c.", "Up to 8 eV, the mean ε₂ of the transitions between bands has local peaks of 1.6 at 1.1 eV and 8.5 at 6.3 eV. For light polarised along c, the ε₂ of the transitions between bands first reaches 1 at 3.67 eV. It stays under 1 from the plasmon up to 3.67 eV, which is a clear window of 2.16 eV.", "At 633 nm, depending on the polarisation, it reflects 8% along a, 7% along b and 6% along c, a contrast of 2 points.", "Between 0.5 and 5 eV, a small sphere of it in water absorbs with its most prominent peak at 1.21 eV, where its cross-section for each volume is 80 μm² per μm³ and ε is −3.4 + 0.81i for the polarisation that absorbs most. The sphere's plasmon needs ε₁ near −3.5 and a small ε₂.", "From 7.66 eV to 7.88 eV, ε₁ is negative for one polarisation and positive for another, and that is the widest of several such stretches. But to count as hyperbolic it has to be larger in size than ε₂ in both, and no such range is 0.05 eV wide. Within that stretch it comes nearest at 7.82 eV, where ε is −0.42 + 6.7i along a, 0.45 + 6.8i along b and −0.23 + 6.4i along c."]}, "run_times": {"this_property": ["r²SCAN+rVV10 single point with independent-particle optics (8 atoms, 324 k-points, 76 empty bands): 18 min on 4 vCPUs (AMD EPYC)."]}}